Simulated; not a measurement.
{"formula": "AmOAt", "space_group": "P4/nmm", "property": "relaxed structure and formation energy", "method": {"name": "r²SCAN+rVV10", "program": "dft", "known_error": "On compounds of Pa to Cm in our tests, with or without rVV10, it missed over 50 measured formation enthalpies by 0.07 to 0.08 eV per atom and 147 volumes by 2.2% on average."}, "notes": ["DFT took every step of the relaxation. No distortion of lower symmetry was looked for, except any that an order of spins or orbitals brings, so the crystal may be unstable against one.", "The values with spin–orbit coupling rest on a further run, with no atom moved and the spins started along c. All the others leave it out. With Pa to Cm we haven't tested the coupling's effect on the formation energy against measurement, and it can differ much between functionals and between programs.", "The hull is built from a list of measured and predicted phases of these elements, in the same method. Most of those were relaxed by a learned potential and then loosely by DFT, which in a few left the potential's cell as it was.", "The density takes Am's mass number as 243.", "The states at the Fermi level are averaged over about 0.1 eV.", "Nearly all the compounds of Am and At from which the hull is built are copies of like elements' compounds, so a missing competing phase is likelier than usual.", "Spin–orbit coupling, left out unless a result names it, is strong in At. In our r²SCAN tests it raised four astatides' formation energies by 0.2 eV per At atom, lowered KAtF₄'s by as much, and narrowed the astatides' gaps by up to 0.9 eV.", "A partly filled 5f shell has several states in r²SCAN, and a calculation can end in one that is up to 0.1 eV per atom above the lowest, with another gap and another ranking of the magnetic orders. In our tests, r²SCAN's volumes for metals with moments on americium ran from 4 to 15% too large. In our tests against measurement, r²SCAN bound trivalent americium too weakly, by about 0.8 eV for each Am atom, and tetravalent by 0.4. So it can make americium divalent where it really isn't.", "The moments on americium are the spins alone, without the orbital moment. In trivalent americium, the usual kind, the orbital moment cancels the spin, so americium may really have no moment.", "DFT can miss strong correlation in the 5f bands of americium, so the real states at the Fermi level may be quite different.", "Without a U, r²SCAN+rVV10 can turn an insulating oxide or halide with moments into a metal.", "r²SCAN+rVV10 can give a metal moments that are too large, or that the real one lacks, and can choose the wrong order."], "caution": "Some of these results are doubtful; see the notes after them.", "structure": {"origin_choice": 2, "cell": {"a": 4.032, "c": 9.568}, "sites": [["Am", "2c", 0.25, 0.25, 0.122], ["O", "2a", 0.75, 0.25, 0], ["At", "2c", 0.25, 0.25, 0.6695]], "relaxed_in": "r²SCAN+rVV10", "before_relaxation": {"source": "a guess, made by putting other elements into another crystal's structure, with its cell estimated from like compounds, by learned potentials and a fit to DFT's volumes", "space_group": "P4/nmm", "origin_choice": 2, "cell": {"a": 4.029, "c": 9.504}, "sites": [["Am", "2c", 0.25, 0.25, 0.1238], ["O", "2a", 0.75, 0.25, 0], ["At", "2c", 0.25, 0.25, 0.678]]}}, "values": {"formation_energy_eV_per_atom": -2.456, "energy_above_hull_meV_per_atom": 0, "band_gap_eV": 0.0, "states_at_fermi_level_per_eV_per_atom": 0.34, "unenhanced_sommerfeld_coefficient_mJ_per_K2_per_mol_of_atoms": 0.81, "density_g_per_cm3": 10.01, "volume_Å3_per_atom": 25.93, "magnetic_order": "ferromagnetic", "kind_of_order_is_decided_in_this_method": false, "net_moment_μB_per_formula_unit": 6.0, "formation_energy_with_spin_orbit_eV_per_atom": -2.453, "band_gap_with_spin_orbit_eV": 0.0, "states_at_fermi_level_with_spin_orbit_per_eV_per_atom": 0.81, "dimensions_of_bonding": 2, "is_polar": false, "nearest_neighbours_Å": {"Am–O": 2.33, "Am–At": 3.48}, "neighbours": {"Am": "4 O at 2.33 Å and 4 At at 3.48 Å [AmO₄At₄ square antiprism]", "O": "4 Am at 2.33 Å", "At": "4 Am at 3.48 Å"}, "shortest_distances_of_other_pairs_Å": {"Am–Am": 3.68}, "lowest_mixture_of_other_formulas": [{"formula": "Am2At5", "space_group": "P2_1/m", "share_of_atoms": 0.438, "formation_energy_eV_per_atom": -1.247, "structure_is_by_analogy": true}, {"formula": "Am7O12", "space_group": "R-3", "share_of_atoms": 0.396, "formation_energy_eV_per_atom": -3.275, "structure_is_by_analogy": true}, {"formula": "Am3O4At", "space_group": "Cmcm", "share_of_atoms": 0.167, "formation_energy_eV_per_atom": -2.94, "structure_is_by_analogy": true}], "energy_above_that_mixture_meV_per_atom": -124}, "notes_on_the_results": {"notes": ["Through its 4 O, Am shares edges with 4 Am, and corners with 4 Am (Am–O–Am 120°). That count leaves out At.", "The strongest bonds, judged by their lengths, form layers, and the shortest contact between those is At–At at 4.32 Å.", "The formation energy is relative to double hcp Am (antiferromagnetic in r²SCAN+rVV10, unlike the real metal), O₂ molecules and solid At₂ (a calculated form, as the solid has never been made).", "The relaxed crystal is itself among the listed phases, one built by analogy with a form of PuOI.", "Astatine and americium have no stable isotopes, so this crystal is radioactive.", "The magnetic order is undecided, since the lowest states are too close to rank with confidence.", "Spin–orbit coupling's change in the states at the Fermi level is so large that it may come from a sharp peak in the density of states, and is then unreliable."]}, "run_times": {"relaxation_and_ground_state": ["r²SCAN+rVV10 single point, 6 runs (6 atoms, spin-polarised): from 19 s (294 k-points, light settings) to 55 s (432 k-points, light settings) on 4 vCPUs, summing to 2.9 min.", "r²SCAN+rVV10 single point, 6 runs (spin-polarised, light settings): from 10 s (12 atoms, 144 k-points) to 3.9 min (24 atoms, 108 k-points) on 16 vCPUs, summing to 8.3 min.", "r²SCAN+rVV10 relaxation, 3 runs (spin-polarised): from 48 s (6 atoms, 576 k-points, 2 steps) to 3.0 min (6 atoms, 256 k-points, 16 steps) on 16 vCPUs (Intel Xeon), summing to 4.9 min.", "r²SCAN+rVV10 single point with band energies, 2 runs (6 atoms, 576 k-points, spin-polarised): 37 s (bands at 11 k-points) and 41 s (bands at 148 k-points) on 16 vCPUs (Intel Xeon).", "r²SCAN+rVV10 single point with density of states (6 atoms, 147 k-points, 1,176-point k-mesh for the density of states, spin-polarised): 26 s on 16 vCPUs (Intel Xeon).", "r²SCAN+rVV10+SOC single point with density of states (6 atoms, 147 k-points, 1,176-point k-mesh for the density of states): 2.1 min on 16 vCPUs (Intel Xeon).", "Together these used 4.7 vCPU-hours."]}}